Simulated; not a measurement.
{"formula": "TaVO5", "space_group": "P2_1/c", "property": "band gap", "method": {"name": "HSE06, without phonons or spin–orbit coupling, but for the values that name the coupling", "program": "dft", "known_error": "In our tests on 25 oxides of early transition metals to which it gave 2 to 4 eV, HSE06 missed the measured gap, mostly an edge of absorption, by 0.4 eV on average, and was usually too wide."}, "notes": ["The change that spin–orbit coupling makes to the gap is from HSE06 made self-consistent with it."], "values": {"band_gap_eV": 3.62, "gap_type": "direct", "valence_top_at": "Γ", "conduction_bottom_at": "Γ", "least_direct_gap_eV": 3.62, "band_gap_with_spin_orbit_eV": 3.61, "least_direct_gap_with_spin_orbit_eV": 3.61}, "structure": {"cell": {"a": 13.778, "b": 5.53, "c": 13.901, "beta": 120.34}, "sites": [["Ta", "4e", 0.0587, 0.2472, 0.3578], ["Ta", "4e", 0.4413, 0.7486, 0.7991], ["V", "4e", 0.1544, 0.7406, 0.562], ["V", "4e", 0.3457, 0.2424, 0.9076], ["O", "4e", 0.0054, 0.5197, 0.2604], ["O", "4e", 0.0768, 0.7452, 0.1268], ["O", "4e", 0.1194, 0.5251, 0.9724], ["O", "4e", 0.128, 0.0237, 0.9925], ["O", "4e", 0.2045, 0.248, 0.3654], ["O", "4e", 0.2953, 0.7425, 0.1611], ["O", "4e", 0.3749, 0.522, 0.3669], ["O", "4e", 0.378, 0.0234, 0.3509], ["O", "4e", 0.423, 0.2371, 0.5499], ["O", "4e", 0.4971, 0.0192, 0.757]], "relaxed_in": "r²SCAN", "starting_structure": "a calculated one from the Materials Project"}, "ground_state": {"method": "r²SCAN", "program": "dft", "energy_above_hull_meV_per_atom": 0, "band_gap_eV": 2.62, "band_gap_with_spin_orbit_eV": 2.61, "magnetic_order": "none"}, "run_times": {"this_property": ["HSE06 single point, 2 runs (56 atoms): 28 s (9 k-points) and 32 s (8 k-points) on 32 vCPUs (AMD EPYC).", "HSE06+SOC single point (56 atoms, 9 k-points): 2.6 min on 32 vCPUs (AMD EPYC).", "Together these used 1.9 vCPU-hours."]}}